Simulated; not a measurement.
{"formula": "CsKCd2F6", "space_group": "P4/mmm", "property": "electric field gradients and quadrupole couplings", "method": {"name": "r²SCAN", "program": "dft", "known_error": "In our tests on 74 crystals, 83 quadrupole couplings of various elements lay typically 10% from the measured ones, and within 25% four times in five, though small ones can be far off."}, "notes": ["The gradients are for atoms at rest. Vzz is the tensor's principal value of largest size. A coupling is the size of eQVzz/h, for the isotope's tabulated quadrupole moment Q (Stone, IAEA, INDC(NDS)-0833, 2021). A site's number counts its element's sites in the structure's order.", "The remaining notes are on the crystal's structure and ground state.", "The gap of a halide in r²SCAN is typically 25 to 35% too narrow, by our tests."], "structure": {"cell": {"a": 4.429, "c": 8.852}, "sites": [["Cs", "1a", 0, 0, 0], ["K", "1b", 0, 0, 0.5], ["Cd", "2h", 0.5, 0.5, 0.2532], ["F", "1c", 0.5, 0.5, 0], ["F", "1d", 0.5, 0.5, 0.5], ["F", "4i", 0, 0.5, 0.2613]], "relaxed_in": "r²SCAN", "starting_structure": "a calculated one, made by putting other elements into a structure from the Materials Project or the Crystallography Open Database and relaxing it with the learned potential PET-OMat"}, "values": {"sites": {"Cs": {"Vzz_1e21_V_per_m2": -0.197, "asymmetry": 0.0, "isotope": "133Cs", "quadrupole_coupling_size_MHz": 0.016, "highest_NQR_line_MHz": 0.003}, "K": {"Vzz_1e21_V_per_m2": 0.086, "asymmetry": 0.0, "Vzz_axis": "along c", "isotope": "39K", "quadrupole_coupling_size_MHz": 0.125, "highest_NQR_line_MHz": 0.062}, "Cd": {"Vzz_1e21_V_per_m2": -0.144, "asymmetry": 0.0}, "F1": {"Vzz_1e21_V_per_m2": 8.4, "asymmetry": 0.0}, "F2": {"Vzz_1e21_V_per_m2": 7.88, "asymmetry": 0.0}, "F3": {"Vzz_1e21_V_per_m2": 7.98, "asymmetry": 0.0}}}, "ground_state": {"method": "r²SCAN", "program": "dft", "energy_above_hull_meV_per_atom": 12, "magnetic_order": "none"}, "run_times": {"this_property": ["r²SCAN single point with electric field gradients (10 atoms, 216 k-points): 16 s on 4 vCPUs (Intel Xeon)."]}}